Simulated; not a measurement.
{"formula": "LaYCu2O2Se2", "space_group": "P4mm", "property": "Raman spectrum", "method": {"name": "harmonic modes at Γ, from force constants, Born charges and Raman tensors by perturbation theory in r²SCAN, with Placzek's formula for a powder's areas at 532 nm and 300 K, off resonance", "program": "The DFT code, with our own scripts for the modes, their symmetries and their areas", "known_error": "In our tests on 40 insulators, half of 110 measured Raman lines were met within 1.4%, and nine in ten within 7%; the line of largest area was the one that is measured strongest in 8 of 10 crystals (whose spectra we took from memory), and no efficiency was set against a measured one."}, "notes": ["Strongest means of largest area. Widths aren't calculated, and a narrow line may stand taller.", "Only a few kinds of bond are examined in naming a mode's motion, so it may also stretch others.", "Copper's filled 3d levels lie too high in r²SCAN, which often makes the gap far too narrow, so the electrons' response may be several times too large.", "Stability away from Γ wasn't calculated.", "The remaining notes are on the crystal's structure and ground state.", "r²SCAN binds monovalent Cu in oxides too weakly against divalent Cu and the metal, by about 0.1 eV for each Cu atom in our test against measurement. So it makes Cu₂O unstable against CuO and Cu, though the real one is stable.", "r²SCAN puts Cu's and Ag's filled d levels too high, so such a compound's gap is typically 0.6 to 1.1 eV too narrow, and can close."], "caution": "Some of these results are doubtful; see the notes after them.", "values": {"lines_allowed_by_symmetry": 14, "strongest_line_cm-1": 53, "strongest_line_percent_of_area": 37, "strongest_line_efficiency_1e-9_per_cm_per_sr": 1200, "total_efficiency_1e-9_per_cm_per_sr": 3200, "lines": [{"frequency_cm-1": 53, "symmetry": "E", "area_percent_of_strongest": 100, "kinetic_energy_and_motion": "Cu 55%, Se 33%"}, {"frequency_cm-1": 61, "symmetry": "E", "area_percent_of_strongest": 25, "kinetic_energy_and_motion": "Cu 57%, Y 18%"}, {"frequency_cm-1": 94, "symmetry": "A1", "area_percent_of_strongest": 3, "kinetic_energy_and_motion": "Cu 36%, La 28%, Y 19%"}, {"frequency_cm-1": 95, "symmetry": "B1", "area_percent_of_strongest": 62, "kinetic_energy_and_motion": "Cu 100%"}, {"frequency_cm-1": 114, "symmetry": "E", "area_percent_of_strongest": "<1", "kinetic_energy_and_motion": "Se 60%, Cu 30%"}, {"frequency_cm-1": 136, "symmetry": "E", "area_percent_of_strongest": "<1", "kinetic_energy_and_motion": "La 44%, Y 43%"}, {"frequency_cm-1": 149, "symmetry": "A1", "area_percent_of_strongest": 2, "kinetic_energy_and_motion": "Se 56%, Cu 40%"}, {"frequency_cm-1": 159, "symmetry": "E", "area_percent_of_strongest": 5, "kinetic_energy_and_motion": "Se 65%, Cu 28%"}, {"frequency_cm-1": 176, "symmetry": "A1", "area_percent_of_strongest": 24, "kinetic_energy_and_motion": "Se 91%"}, {"frequency_cm-1": 222, "symmetry": "A1", "area_percent_of_strongest": 3, "kinetic_energy_and_motion": "Y 53%, La 38%"}, {"frequency_cm-1": 329, "symmetry": "B1", "area_percent_of_strongest": 29, "kinetic_energy_and_motion": "O 100%; stretches La–O and Y–O"}, {"frequency_cm-1": 332, "symmetry": "E", "area_percent_of_strongest": "<1", "kinetic_energy_and_motion": "O 88%; stretches Y–O and La–O"}, {"frequency_cm-1": 460, "symmetry": "A1", "area_percent_of_strongest": 1, "kinetic_energy_and_motion": "O 90%; stretches La–O and Y–O"}, {"frequency_cm-1": 480, "symmetry": "E", "area_percent_of_strongest": 16, "kinetic_energy_and_motion": "O 100%; stretches Y–O and La–O"}], "optical_modes_by_where_symmetry_allows_them": {"Raman": "2B1", "Raman and infrared": "5A1 + 7E"}, "mean_electronic_permittivity": 7.13}, "structure": {"cell": {"a": 3.966, "c": 8.777}, "sites": [["La", "1a", 0, 0, 0], ["Y", "1b", 0.5, 0.5, 0.2681], ["Cu", "2c", 0.5, 0, 0.6329], ["O", "2c", 0.5, 0, 0.1476], ["Se", "1a", 0, 0, 0.461], ["Se", "1b", 0.5, 0.5, 0.8084]], "relaxed_in": "r²SCAN", "starting_structure": "a calculated one from the Open Quantum Materials Database"}, "ground_state": {"method": "r²SCAN", "program": "dft", "energy_above_hull_meV_per_atom": 19, "magnetic_order": "none"}, "notes_on_the_results": {"notes": ["For the three strongest lines, the sites with at least 15% of the kinetic energy are: Cu (55%) and Se1 (27%) in the E line at 53 cm⁻¹; Cu (100%) in the B1 line at 95 cm⁻¹; O (100%) in the B1 line at 329 cm⁻¹. An element's sites are numbered in the structure's order.", "With a least direct gap of only 1.72 eV in r²SCAN, the Raman strengths are rough, and in our test a gap of 1.2 eV gave ZnO the wrong strongest line. They grow fast as a gap narrows, so any error in the gap shows in them, and a laser of 2.33 eV that is near the real gap, or above it, gives other strengths, by resonance.", "Polar modes are given at their transverse frequencies, with only the Raman area that is scattered within about 15 cm⁻¹ of those. Their longitudinal and oblique waves scatter at other frequencies, up to 559 cm⁻¹, and are left out of the lines, the total and the shares."]}, "run_times": {"this_property": ["r²SCAN DFPT Γ-point phonons, permittivity and Born charges with their ground state (8 atoms, 100 k-points, 324-point k-mesh for the density and further k-points of its own for the field's response): 77 s on 16 vCPUs (Intel Xeon).", "r²SCAN DFPT Raman tensors and χ⁽²⁾ with their ground state (8 atoms, 108 k-points, 405-point k-mesh for the density and further k-points of its own for the field's response): 3.5 min on 16 vCPUs (Intel Xeon).", "Together these used 76 vCPU-minutes."]}}